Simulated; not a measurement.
{"formula": "Hf2FePdSb2", "space_group": "I-42d", "property": "Seebeck coefficient against doping and temperature", "of": {"carriers": "holes"}, "method": {"name": "Boltzmann equation at a constant relaxation time, on HSE06's bands with spin–orbit coupling, as our own script fitted them to its levels and r²SCAN's", "program": "The DFT code and BoltzTraP2 26.3.1", "known_error": "In our tests on 16 doped crystals with gaps under 1 eV in r²SCAN, it missed 66 measured coefficients by 20 μV/K in the median, and nine in ten by under 70."}, "notes": ["BoltzTraP2 interpolated the bands from 166 k-points that symmetry leaves distinct, and misses further points near the edges by about 3 meV.", "In an intermetallic compound of a transition metal, HSE06 can make the gap far too wide.", "Each mass is that of one parabolic band with as many holes and the same conductivity or Seebeck coefficient. Those are of the holes alone, and count the undoped crystal's own among them.", "The values without an axis are for grains of all orientations side by side.", "While one sign of carrier conducts, the coefficient depends on how the relaxation time changes with energy, and not on its length. The second set of values has scattering in proportion to the density of states, which in doped crystals missed measurements by more, nearly always falling short, and sometimes had the wrong sign.", "Doping only moves the Fermi level in the static crystal's bands, which is crude at 10²¹ per cm³. Phonon drag and polarons are left out, and whether the crystal can be so doped or so heated isn't calculated."], "caution": "Some of these results are doubtful; see the notes after them.", "structure": {"cell": {"a": 6.207, "c": 12.28}, "sites": [["Hf", "8d", 0.2379, 0.25, 0.125], ["Fe", "4a", 0, 0, 0], ["Pd", "4b", 0, 0, 0.5], ["Sb", "8d", 0.7655, 0.25, 0.125]], "relaxed_in": "r²SCAN", "starting_structure": "a calculated one from the Open Quantum Materials Database"}, "values": {"net_doping_per_cm3": [1e+18, 1e+19, 1e+20, 1e+21], "seebeck_coefficient_microvolt_per_K": {"300 K": [626, 432, 258, 111], "600 K": [762, 564, 368, 189], "900 K": [723, 620, 424, 233]}, "seebeck_coefficient_with_scattering_by_density_of_states_microvolt_per_K": {"300 K": [430, 235, 71, 48], "600 K": [598, 401, 213, 89], "900 K": [470, 493, 302, 142]}, "seebeck_coefficient_by_axis_microvolt_per_K": {"a": {"300 K": [646, 451, 272, 114], "600 K": [768, 570, 374, 191], "900 K": [733, 622, 426, 233]}, "c": {"300 K": [565, 373, 210, 96], "600 K": [732, 534, 342, 179], "900 K": [671, 610, 415, 232]}}, "conductivity_over_relaxation_time_1e18_per_ohm_m_s": {"300 K": [0.024, 0.23, 2.1, 18], "600 K": [0.018, 0.18, 1.7, 16], "900 K": [0.017, 0.15, 1.5, 14]}, "conductivity_over_relaxation_time_by_axis_1e18_per_ohm_m_s": {"a": {"300 K": [0.027, 0.26, 2.5, 22], "600 K": [0.022, 0.22, 2.2, 20], "900 K": [0.021, 0.19, 1.9, 18]}, "c": {"300 K": [0.018, 0.17, 1.4, 8.0], "600 K": [0.0092, 0.092, 0.88, 7.3], "900 K": [0.0081, 0.072, 0.72, 6.6]}}, "undoped_seebeck_coefficient_microvolt_per_K": {"600 K": -214, "900 K": -161}, "undoped_seebeck_coefficient_with_scattering_by_density_of_states_microvolt_per_K": {"600 K": -568, "900 K": -487}, "undoped_seebeck_coefficient_by_axis_microvolt_per_K": {"a": {"600 K": -167, "900 K": -119}, "c": {"600 K": -389, "900 K": -325}}, "undoped_conductivity_over_relaxation_time_1e18_per_ohm_m_s": {"600 K": 7.4e-05, "900 K": 0.0076}, "undoped_conductivity_over_relaxation_time_by_axis_1e18_per_ohm_m_s": {"a": {"600 K": 8.8e-05, "900 K": 0.0091}, "c": {"600 K": 4.7e-05, "900 K": 0.0047}}, "undoped_carriers_of_each_sign_per_cm3": {"600 K": 1700000000000000.0, "900 K": 1.9e+17}, "fermi_level_below_the_valence_band_top_eV": {"300 K": [-0.1, -0.04, 0.03, 0.12], "600 K": [-0.29, -0.18, -0.05, 0.09], "900 K": [-0.51, -0.34, -0.16, 0.04]}, "conductivity_mass_in_electron_masses": {"300 K": [1.2, 1.2, 1.3, 1.6], "600 K": [1.6, 1.6, 1.6, 1.8], "900 K": [1.8, 1.8, 1.9, 2.0]}, "seebeck_mass_in_electron_masses": {"300 K": [2.8, 2.9, 3.4, 4.1], "600 K": [4.0, 4.0, 4.1, 4.4], "900 K": [4.2, 4.2, 4.2, 4.2]}, "highest_power_factor_over_relaxation_time_1e10_W_per_m_K2_s": {"300 K": 22, "600 K": 57, "900 K": 78}, "doping_at_that_power_factor_per_cm3": {"300 K": 8e+20, "600 K": 1e+21, "900 K": 1e+21}, "seebeck_coefficient_at_that_power_factor_microvolt_per_K": {"300 K": 126, "600 K": 189, "900 K": 233}, "gap_of_these_bands_eV": 1.2}, "ground_state": {"method": "r²SCAN", "program": "dft", "energy_above_hull_meV_per_atom": 0, "magnetic_order": "none"}, "notes_on_the_results": {"notes": ["The bands are r²SCAN's, corrected by a fit to HSE06's own levels at 47 k-points. Near the edges the fit misses a point that is left out of it by about 14 meV, on average.", "The bands have a gap of 1.20 eV, against a gap of 0.96 eV in r²SCAN with spin–orbit coupling.", "Within 0.3 eV of their top, the valence bands have maxima at Γ (one valley), at the zone-boundary point k = (0.5, 0.5, 0) (2 valleys, shared by 2 bands, 0.05 eV lower), at the zone-boundary point k = (0.5, 0.5, 0.5) (2 valleys, in one spin–orbit branch, 0.19 eV lower), at Γ (one valley, shared by 2 bands, 0.21 eV lower) and further off at other points. Here k is in the reciprocal axes of the conventional cell. Near the valence band's top the fit misses one of HSE06's own levels by 34 meV, so a valley there may be only the fit's, and the holes' masses and coefficients may be well off. Valleys with a barrier of under 15 meV between them count as one. Where the coupling parts the spins, a valley that is named for a point may lie beside it.", "The undoped crystal's own electrons and holes change the coefficient by 10 μV/K or more up to 10¹⁸ per cm³ at 900 K, and the second set's often at heavier doping and lower temperature too. Those values hang on the gap, and on giving electrons and holes the same relaxation time.", "The undoped values hang on the gap, and the coefficient above all on the assumption that electrons and holes have the same relaxation time. At 600 K they hold only for a perfect crystal, since a real one's defects can outnumber so few carriers. At 600 K the coefficient can be tens of μV/K off, since the sums count no state over 18 kT from the Fermi level. At 300 K the gap is too wide for the sums to give them.", "The highest power factor is sought among the dopings of 10¹⁷ to 10²¹ per cm³ that give the coefficient the carriers' own sign, and leave the Fermi level within 0.5 eV of the gap. At 600 and 900 K it is still rising at one of those limits.", "The remaining notes are on the crystal's structure and ground state.", "Without spin–orbit coupling, a narrow gap in r²SCAN of a compound of Sb, Te, Hg or Tl can be too wide as well as too narrow."]}, "run_times": {"this_property": ["r²SCAN+SOC single point with band energies, 6 runs (12 atoms, 36 k-points): from 37 s (bands at 7 k-points) to 1.9 min (bands at 57 k-points) on 16 vCPUs (Intel Xeon), summing to 6.7 min.", "r²SCAN+SOC single point with band energies (12 atoms, 36 k-points, bands at 5 k-points): 75 s on 4 vCPUs (Intel Xeon).", "Gaussian-process model of a hybrid's correction to the bands, 4 runs: 1 to 4 s each on 4 vCPUs (Intel Xeon), summing to 9 s.", "HSE06+SOC single point with band energies, 6 runs (12 atoms, 16 k-points, light settings): from 2.3 min to 4.0 min (both of those: bands at 6 k-points) on 32 vCPUs (Intel Xeon), summing to 18 min.", "BoltzTraP2, band interpolation and Boltzmann transport (12 atoms, 28 bands, 166 irreducible k-points): 8 s on 4 vCPUs (Intel Xeon).", "BoltzTraP2, band interpolation and search for valleys (12 atoms, 28 bands, 166 irreducible k-points): 3 s on 4 vCPUs (Intel Xeon).", "Together these used 12 vCPU-hours."]}}